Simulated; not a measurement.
{"property": "adsorption energy", "adsorbate": "CoCp(CO)2", "adsorbate_name": "dicarbonyl(cyclopentadienyl)cobalt", "adsorbate_formula": "C7H5CoO2", "surface": "bare RuAl(110)", "series": ["Adsorption of compounds of Co on bare RuAl(110), changing the ligands", "Adsorption of CoCp(CO)2 on bare silicides and aluminides, changing the compound"], "definition": "The energy of the slab with one adsorbate, less those of the relaxed clean slab and the free adsorbate, so that a negative one means binding. It has no zero-point, thermal or spin–orbit term.", "method": "Plane-wave PAW DFT, with a dipole correction and Gaussian smearing of 0.2 eV, extrapolated to none. r²SCAN+rVV10 relaxed the slabs at a cutoff of 570 eV with a shifted 2×2 mesh, and their energies are single points with a Γ-centred 3×3 mesh. rev-vdW-DF2 and vdW-DF2 each relaxed the lowest structure and its references again, with no search of its own (so a looser form may be lower in it) and with the slab scaled to its own lattice, at 510 eV (570 for vdW-DF2). The free adsorbate is in a box, at Γ with 0.01 eV of smearing, relaxed from a conformer that the learned potential OrbMol chose. The DFT code's cutoffs are the middle of a smooth edge, and its single points have its search for lower electronic states. The slab's runs have no spin, though r²SCAN+rVV10 would lower the clean one's free energy at this smearing by 0.04 eV by making it magnetic, which is probably an artefact.", "slab": "The slab was cut from the bulk crystal, with 4 atomic layers. The lowest 2 are held at the bulk's places. Its cell has 32 Ru and 32 Al, and one adsorbate on one side, which is 1.00 per nm².", "search": "The learned potential PET-MAD with D3 and another learned potential proposed poses from 240 starts and 48 further moves. DFT took a few steps in 14 trials, and went on to relax 3. The search was for the whole molecule, and didn't look for its reactions, whose products may lie much lower. A further search with PET-MAD, from 80 more starts, let the molecule's ligands slip on its metal, and DFT's trials include its best whole poses. Starts were put in contact, so a barrier may lie between the gas and a structure here.", "known_errors": "Against 16 measured energies of NH₃ and small organic molecules on Cu, Ag, Au and Pt, r²SCAN+rVV10 failed our check. It missed them by 0.22 eV on average (31% of their mean), always binding too strongly, and changes between like cases by 0.22 eV (42%). The other methods' errors in the energies were 11% in rev-vdW-DF2, 34% in vdW-DF2 and 55% in RPBE (4 cases). None of those adsorbates had Co. Against the RPA on its own structures, on Cu, Ru, Mo and TiN, r²SCAN+rVV10 bound molecules more strongly by 0.42 eV on average (44%, in 38 cases), and atoms and radicals by 0.45 eV (12%, in 17). rev-vdW-DF2 did so by 21% and 13%. In 70 random cases, two searches that were at least as thorough as this one differed by over 0.05 eV in five (by up to 1.2 eV, or about 50%), and in a sixth only one of them found a minimum with the molecule whole. So a lower structure is missed in a few per cent or more. In 25 cases, 1.3 to 2 times the area moved the energy by 0.02 eV on average (1%), and 0.19 at most. On ten metallic faces two more held layers moved CO's and O's energies by 0.06 eV on average (2%), and by 0.13 at most.", "adsorption_energy_eV": {"r²SCAN+rVV10": -3.91, "rev-vdW-DF2": -3.45, "vdW-DF2": -1.65}, "agreement": "The 3 functionals agree on the sign. They span 2.26 eV, or 58% of r²SCAN+rVV10's value.", "log10_of_the_desorption_rate_per_s": {"about": "Only an estimate, which takes the binding energy for the barrier. Its prefactor of 1e16 per second is assumed, and could be off by two or three powers of ten. Each 0.1 eV of error in the energy is about another, and r²SCAN+rVV10 mostly binds too strongly, so the true rate is probably higher, and may lie outside the range. A reaction may come first.", "150 °C": {"r²SCAN+rVV10": -31, "range_over_the_functionals": [-31, -4]}, "300 °C": {"r²SCAN+rVV10": -18, "range_over_the_functionals": [-18, 1]}}, "in_r²SCAN+rVV10": {"geometry": {"about": "A bond here is a distance within 0.4 Å of the sum of two covalent radii, or 0.3 Å with H.", "binding": "2 of its C are each bonded to 1 Al and 2 Ru of the surface; its Co is bonded to 2 Al of the surface; 2 of its O are each bonded to 1 Ru of the surface.", "bonds_to_the_surface": {"adsorbate C (which had bonds to 1 Co and 1 O) to surface Ru": {"ang": [1.97, 1.97, 2.27, 2.27], "bond_index_ICOBI": [0.72, 0.72, 0.27, 0.27]}, "adsorbate Co (which had bonds to 7 C) to surface Al": {"ang": [2.54, 2.58], "bond_index_ICOBI": [0.33, 0.13]}, "adsorbate O (which had bonds to 1 C) to surface Ru": {"ang": [2.25, 2.25], "bond_index_ICOBI": [0.26, 0.26]}, "adsorbate C (which had bonds to 1 Co and 1 O) to surface Al": {"ang": [2.26, 2.26], "bond_index_ICOBI": [0.34, 0.34]}}, "height_of_its_lowest_C_over_the_outermost_Al_and_Ru_ang": 1.5, "its_most_changed_bonds_free_and_adsorbed_ang": {"Co–C": [[1.714, 1.986], [1.716, 1.984], [2.063, 2.145], [2.091, 2.143]], "C–O": [[1.15, 1.239], [1.15, 1.238]], "C–C": [[1.405, 1.423], [1.437, 1.421], [1.441, 1.427], [1.423, 1.428]]}, "largest_move_in_the_slab_but_for_H_ang": {"Al": 0.17}, "shortest_distance_to_its_periodic_images_ang": 5.3}, "parts_of_the_energy_eV": {"straining_the_slab": 0.3, "straining_the_adsorbate": 3.47, "between_its_periodic_images_without_the_slab": -0.02, "joining_the_two_in_those_shapes": -7.66}, "rVV10's_term_within_the_whole_eV": -0.78, "bader_charges_e": {"net_on_the_adsorbate's_atoms": -1.54, "at_its_closest_bonds_before_and_after": {"adsorbate Co (which had bonds to 7 C)": [0.67, 0.29], "adsorbate O (which had bonds to 1 C)": [-1.19, -1.15], "surface Ru": [-1.84, -1.3], "adsorbate C (which had bonds to 1 Co and 1 O)": [0.97, 0.28]}}, "dipole_of_the_free_adsorbate_debye": 3.1, "work_function_clean_and_covered_eV": [4.82, 4.24], "d_band_centre_of_the_clean_site_from_the_fermi_level_eV": {"Ru": -0.92}, "other_relaxed_structures": [{"binding": "2 of its C are each bonded to 1 Al and 2 Ru of the surface; its Co is bonded to 2 Al and 2 Ru of the surface; 2 of its O are each bonded to 1 Ru of the surface; 1 of its C is bonded to 1 Ru of the surface.", "closest_bonds": ["adsorbate C (which had bonds to 1 Co and 1 O) to surface Ru, 2.03 Å", "adsorbate C (which had bonds to 1 Co and 1 O) to surface Ru, 2.03 Å"], "energy_from_the_same_zero_eV": -3.78}], "structure": {"about": "In Å, from the slab's nearest atom, with z along the outward normal.", "cell_ang": [[11.907, 0.0, 0.0], [-5.954, 8.42, 0.0], [0.0, 0.0, 27.0]], "adsorbate": ["Co 0.06 2.08 1.86", "C -1.59 2.81 3.01", "C -1.64 1.40 2.98", "C -0.41 0.91 3.51", "C 0.40 2.02 3.89", "C -0.33 3.20 3.56", "H -2.37 3.49 2.68", "H -2.46 0.80 2.63", "H -0.13 -0.13 3.59", "H 1.39 1.98 4.30", "H 0.01 4.21 3.69", "C 1.27 0.58 1.39", "O 2.20 0.15 2.09", "C 1.27 3.58 1.39", "O 2.20 4.00 2.09"], "nearest_atoms_of_the_slab": ["Ru 0.00 0.00 0.00", "Ru 0.00 4.16 0.00", "Ru 2.94 -0.03 -0.03", "Ru 2.94 4.19 -0.03", "Al 1.51 2.08 -0.28", "Al -1.53 2.08 -0.13", "Ru -2.97 -0.04 -0.13", "Ru -2.98 4.20 -0.12", "Al 1.45 -2.17 -0.16", "Al 1.45 6.34 -0.15", "Al -4.47 2.07 -0.12", "Al 1.46 -0.03 -2.19", "Al 1.46 4.19 -2.19", "Al 4.44 2.08 -0.14", "Al 4.45 -2.14 -0.12", "Al 4.46 6.29 -0.11"]}}, "as_the_other_functionals_relaxed_it": {"rev-vdW-DF2": {"lattice_longer_by_percent": 0.5, "bond_from_its_C_to_Ru_ang": 1.99}, "vdW-DF2": {"lattice_longer_by_percent": 2.7, "binding": "2 of its C are each bonded to 1 Ru of the surface; its Co is bonded to 1 Al of the surface.", "bond_from_its_C_to_Ru_ang": 2.0}}, "orbital_levels_from_the_vacuum_eV": {"about": "An empty level within 1.2 eV of the vacuum is left out.", "r²SCAN+rVV10": {"free_adsorbate": {"highest_filled": -5.24, "lowest_empty": -2.22}}}, "runs_below": "They are those on the slab with its adsorbate, and any that ran out of memory. The references' had like inputs, and are left out with their warnings. The first steps were stopped after six on purpose, which the DFT code can call a failure.", "run_times": ["relaxations with a learned potential, and not DFT (79 atoms): 41 s on one shared H100.", "search for poses with the learned potential PET-MAD-S 1.6.0 and D3, 2 runs (79 atoms): 714 to 861 s each on 16 vCPUs (AMD EPYC).", "r²SCAN+rVV10 first steps from several poses in the DFT code, 4 runs (79 atoms): 224 to 1,124 s each on 8 vCPUs (AMD EPYC, Intel Xeon).", "r²SCAN+rVV10 relaxation, 2 runs (79 atoms): 79 to 319 s each on 8 vCPUs (AMD EPYC, Intel Xeon).", "r²SCAN+rVV10 single point, 2 runs (79 atoms): 287 to 520 s each on 8 vCPUs (AMD EPYC).", "rev-vdW-DF2 relaxation (79 atoms): 169 s on 8 vCPUs (AMD EPYC).", "rev-vdW-DF2 single point (79 atoms): 188 s on 8 vCPUs (Intel Xeon).", "vdW-DF2 relaxation (79 atoms): 787 s on 8 vCPUs (Intel Xeon).", "vdW-DF2 single point (79 atoms): 69 s on 8 vCPUs (AMD EPYC)."]}